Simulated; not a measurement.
{"formula": "CaTeO4", "space_group": "P2/c", "property": "spin–orbit splittings at the band edges", "method": {"name": "r²SCAN with spin–orbit coupling", "program": "dft", "known_error": "In our tests on 11 semiconductors with no atom heavier than tellurium, r²SCAN's split-off energies were typically 5% under the measured ones (in Carrier and Wei, arXiv:cond-mat/0403409), while its gaps are usually too narrow, and its spin splittings have had only one test against measurement (Sakano et al., arXiv:1205.3005)."}, "notes": ["The bands, and so the gap, were made self-consistent with spin–orbit coupling, with no atom moved.", "The crystal has an inversion, which with time reversal keeps every level twofold, so no band's spins are split.", "The remaining notes are on the crystal's structure and ground state.", "The gap in r²SCAN is typically 20 to 30% too narrow, by our tests."], "values": {"r²SCAN_gap_without_the_coupling_eV": 2.7, "r²SCAN_gap_with_the_coupling_eV": 2.71, "valence_top_at": "Γ", "conduction_bottom_at": "Γ", "valence_spin_splitting_meV": 0, "valence_spin_splitting_coefficient_α_eV_Å": 0, "conduction_spin_splitting_meV": 0, "conduction_spin_splitting_coefficient_α_eV_Å": 0}, "structure": {"cell": {"a": 5.188, "b": 5.836, "c": 5.226, "beta": 94.05}, "sites": [["Ca", "2e", 0, 0.177, 0.25], ["Te", "2f", 0.5, 0.6588, 0.25], ["O", "4g", 0.2549, 0.1363, 0.6213], ["O", "4g", 0.3016, 0.406, 0.0548]], "relaxed_in": "r²SCAN", "starting_structure": "a guess, made by putting other elements into another crystal's structure, and relaxing or resizing it with learned potentials"}, "ground_state": {"method": "r²SCAN", "program": "dft", "energy_above_hull_meV_per_atom": 30, "magnetic_order": "none"}, "notes_on_the_results": {"notes": ["Without the coupling, neither edge is a threefold level that lies clear of the other bands, so no split-off energy is given.", "The remaining notes are on the crystal's structure and ground state.", "The crystal lies 30 meV per atom above another structure of this formula, one from the Materials Project in space group Pbcn."]}, "run_times": {"this_property": ["r²SCAN+SOC single point with band energies (12 atoms, 60 k-points, with a search for the band edges over many further k-points): 14 s on 16 vCPUs (AMD EPYC)."]}}